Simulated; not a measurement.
{"formula": "Ni3RhSe4", "space_group": "P-43m", "property": "relaxed structure and formation energy", "method": {"name": "r²SCAN", "program": "dft", "known_error": "On compounds other than oxides and halides in our tests, it missed measured formation enthalpies by 0.06 eV per atom and volumes by 1.6% on average. Its competing phases and elements may have used any of our builds. Put on one zero, their energies agreed within 0.13 meV per atom in nine of ten, but about one magnetic run in fifty ended in another state."}, "notes": ["A learned potential took the relaxation's first steps, and DFT finished it. No distortion of lower symmetry was looked for, except any that an order of spins or orbitals brings, so the crystal may be unstable against one.", "The hull is built from a list of measured and predicted phases of these elements, in the same method. Most of those were relaxed by a learned potential and then loosely by DFT, which in a few left the potential's cell as it was.", "In our tests the cohesive energies of 22 transition metals missed by 0.4 eV per atom on average, and a compound carries its elements' errors in proportion.", "The states at the Fermi level are averaged over about 0.1 eV.", "The formation energy is relative to ferromagnetic fcc Ni, fcc Rh and trigonal Se.", "Our list of phases has no other structure of this formula, so none was compared."], "values": {"formation_energy_eV_per_atom": -0.286, "energy_above_hull_meV_per_atom": 103, "cohesive_energy_eV_per_atom": 3.97, "band_gap_eV": 0.0, "states_at_fermi_level_per_eV_per_atom": 0.75, "unenhanced_sommerfeld_coefficient_mJ_per_K2_per_mol_of_atoms": 1.76, "density_g_per_cm3": 6.81, "volume_Å3_per_atom": 18.13, "magnetic_order": "none", "dimensions_of_bonding": 3, "is_polar": false, "nearest_neighbours_Å": {"Ni–Se": 2.34, "Rh–Se": 2.44}, "neighbours": {"Ni": "4 Se at 2.34 Å and 2 Rh at 2.63 Å [NiSe₄ tetrahedron, angles 106 to 117°]", "Rh": "4 Se at 2.44 Å and 6 Ni at 2.63 Å [RhSe₄ tetrahedron]", "Se": "3 Ni at 2.34 Å and 1 Rh at 2.44 Å"}, "shortest_distances_of_other_pairs_Å": {"Ni–Ni": 3.72}, "lowest_mixture_of_other_formulas": [{"formula": "NiRh2Se4", "space_group": "Fd-3m", "share_of_atoms": 0.438, "formation_energy_eV_per_atom": -0.484, "structure_is_by_analogy": true}, {"formula": "Ni3Se2", "space_group": "R32", "share_of_atoms": 0.312, "formation_energy_eV_per_atom": -0.289, "structure_is_from": "the Materials Project"}, {"formula": "NiSe", "space_group": "P6_3/mmc", "share_of_atoms": 0.25, "formation_energy_eV_per_atom": -0.348, "structure_is_from": "the Materials Project"}], "energy_above_that_mixture_meV_per_atom": 103}, "structure": {"cell": {"a": 5.254}, "sites": [["Ni", "3c", 0, 0.5, 0.5], ["Rh", "1b", 0.5, 0.5, 0.5], ["Se", "4e", 0.2315, 0.2315, 0.2315]], "relaxed_in": "r²SCAN", "before_relaxation": {"source": "a calculated one from the Alexandria database", "space_group": "P-43m", "cell": {"a": 5.308}, "sites": [["Ni", "3c", 0, 0.5, 0.5], ["Rh", "1b", 0.5, 0.5, 0.5], ["Se", "4e", 0.2313, 0.2313, 0.2313]]}}, "notes_on_the_results": {"notes": ["Through its 4 Se, Ni shares edges with 2 Rh, and corners with 8 Ni (Ni–Se–Ni 105°). Through its 4 Se, Rh shares edges with 6 Ni.", "The NiRh₂Se₄ in the mixture lies 49 meV per atom below a measured form, which is in space group C2/m (COD 1008058).", "No lower state came from starting with parallel or opposed spins."]}, "run_times": {"relaxation_and_ground_state": ["The learned potential PET-OMat, first guess at the structure, which DFT may not use (8 atoms): 9 s on 4 vCPUs (AMD EPYC).", "r²SCAN single point, 8 runs: from 8 s (8 atoms, 432 k-points, light settings) to 26 s (16 atoms, 6×6×6 k-mesh, spin-polarised, light settings) on 4 vCPUs (AMD EPYC), summing to 1.8 min.", "r²SCAN single point, 2 runs (16 atoms, spin-polarised, light settings): 15 s (216 k-points) and 23 s (250 k-points) on 16 vCPUs (AMD EPYC).", "r²SCAN relaxation (8 atoms, 256 k-points, 5 steps): 12 s on 4 vCPUs (AMD EPYC).", "r²SCAN single point with band energies (8 atoms, 500 k-points, bands at 78 k-points): 17 s on 4 vCPUs (AMD EPYC).", "Together these used 20 vCPU-minutes."]}}